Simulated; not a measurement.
{"formula": "Sc2Ni2Be", "space_group": "C2/c", "property": "plasma frequency and Fermi velocity", "method": {"name": "r²SCAN", "program": "The DFT code and BoltzTraP2 26.3.1", "known_error": "In our tests on 28 metals, its plasma frequencies missed the measured ones by 13% in the median and were mostly too high, most of all in the magnets Fe and FeSn, at 1.7 and 2.6 times the measured."}, "notes": ["BoltzTraP2 interpolated the bands from 2822 irreducible k-points. The sums over the Fermi surface are at 300 K, without spin–orbit coupling. The plasma frequency is Drude's, unscreened. All electrons are taken to have one mean free path λ, which isn't calculated. Correlations that make electrons heavier are left out."], "caution": "The crystal's structure or ground state is in some doubt; see the notes after the results.", "values": {"plasma_frequency_eV": 3.35, "rms_fermi_velocity_1e5_m_per_s": 2.92, "resistivity_times_mean_free_path_1e-16_ohm_m2": 14.5, "lowest_plasma_frequency_eV": 2.35, "highest_plasma_frequency_eV": 4.16, "resistivity_times_mean_free_path_along_best_axis_1e-16_ohm_m2": 10.4, "resistivity_times_mean_free_path_along_worst_axis_1e-16_ohm_m2": 23.6}, "structure": {"cell": {"a": 8.731, "b": 5.013, "c": 6.892, "beta": 103.98}, "sites": [["Sc", "8f", 0.1499, 0.1402, 0.1495], ["Ni", "8f", 0.1278, 0.3681, 0.5016], ["Be", "4e", 0, 0.6397, 0.25]], "relaxed_in": "r²SCAN", "starting_structure": "a calculated one from the Alexandria database"}, "ground_state": {"method": "r²SCAN", "program": "dft", "energy_above_hull_meV_per_atom": 13, "magnetic_order": "none"}, "notes_on_the_results": {"notes": ["The plasma frequency is 4.16 eV at 2° from c, 3.27 along b and 2.35 at 2° from the normal to the bc plane, with a root mean square of 3.35. On their own k-mesh, these sums have 0.74 states per eV and atom at the Fermi level.", "The resistivity times λ is 10.4 × 10⁻¹⁶ Ω m² along c, 14.7 along b and 23.6 normal to the bc plane, with a harmonic mean of 14.5.", "The remaining notes are on the crystal's structure and ground state.", "Another structure of this formula, one built by analogy with a form of Sc₂Ni₂Zn, in space group Immm, lies 11 meV per atom below the crystal."]}, "run_times": {"this_property": ["r²SCAN single point with band energies, 9 runs (10 atoms, 300 k-points): from 7 s (bands at 140 k-points) to 13 s (bands at 941 k-points) on 16 vCPUs (AMD EPYC), summing to 90 s.", "BoltzTraP2, band interpolation and Boltzmann transport, 4 runs (10 atoms, 8 bands): from 5 s (140 irreducible k-points) to 39 s (2,822 irreducible k-points) on 4 vCPUs (Intel Xeon), summing to 56 s.", "Together these used 28 vCPU-minutes."]}}